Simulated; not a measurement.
{"material": "amorphous Si₀.₉Al₀.₁O₁.₄₂N₀.₃₅ on GaN", "family": "amorphous insulators on GaN and silicon carbide", "design": {"channel": "GaN", "host": "Si", "guest": "Al", "share": 0.1, "nitrogen": 0.2}, "what": "one cell of amorphous Si₀.₉Al₀.₁O₁.₄₂N₀.₃₅", "formula": "Al4N16O60Si39", "method": "Quenched from the melt with the learned potential PET-MAD, which also gave the vibrations, and relaxed with its cell in r²SCAN (our DFT code). The gap with vibrations is from one snapshot, so its difference from the gap at rest is noisy. A gap is at Γ. It passes over one filled level for every 20 anions, and up to as many empty ones that are spread over fewer than ten atoms. The optical permittivity is from r²SCAN in VASP.", "check_against_measurements": {"summary": "Barriers for holes were compared with 18 photoemission values from three groups, mostly of simple oxides on GaN. A change of insulator within one group's values was 0.63 eV off, against 1.03 eV for predicting no change, but among the metal oxides alone it was hardly better than predicting no change. Barriers for electrons failed the same check (1.6 eV off, no better than no change), and oxynitrides, the interface's own dipole and the other properties are unchecked.", "properties": {"barrier for holes": {"bar": "missed, with an error in a change of 0.63 eV, where 0.5 was allowed and predicting no change gives 1.03", "least_change_taken_as_resolved": "0.65 eV"}}, "failed": {"barrier for electrons": "an error in a change of 1.63 eV, against a bar of 0.50 and 1.60 for predicting no change"}}, "known_limit": "Against 12 measured cases on GaN and SiC, ten of this method's conduction edges were within about 0.8 eV, as often high as low. MgO's was about 3 eV too low, and that of an oxide of Al and Ti 1.5 eV too high. So a change in the barrier for electrons between insulators was no better than predicting none.", "caveats": ["By our own rule, a cell is partly crystallised if its cations' strongest Bragg peak is over half a perfect crystal's. Glassy ones have 0.15 to 0.4 of it, and some lie between.", "The hybrid's gaps of these glasses can miss those of real films by about 2 eV either way. Silica's is 9.9 eV against a measured 8.9 (Afanas'ev and Stesmans, 2000), and MgO's barriers on GaN are 2.3 eV for holes and 0.1 for electrons, against a measured 1.2 and 2.8 (Supardan and colleagues, 2019)."], "quench_ps": 13.8, "partly_crystallised": false, "density_g_cm3": 2.356, "optical_permittivity_zz": 2.444, "gap_ev": {"r2scan": 5.089, "hse06": 6.086, "dielectric_dependent_pbe0": 8.372, "dielectric_dependent_pbe0_with_vibrations": 8.049}, "cations": {"Al": {"anions_around": 4.0, "median_bond_angstrom": 1.784}, "Si": {"anions_around": 4.026, "median_bond_angstrom": 1.635}}, "largest_force_left_ev_angstrom": 0.049, "structure_from_learned_potential": {"lattice_angstrom": [[11.892, 0.0, 0.0], [0.0, 11.892, 0.0], [0.0, 0.0, 11.892]], "sites_fractional": [["O", 0.0338, 0.6375, 0.0874], ["O", 0.8998, 0.781, 0.2031], ["O", 0.0015, 0.3788, 0.159], ["O", 0.6073, 0.4203, 0.8988], ["Si", 0.8184, 0.8275, 0.0922], ["O", 0.5005, 0.2678, 0.5119], ["Si", 0.5263, 0.3548, 0.4096], ["O", 0.8117, 0.2062, 0.405], ["Al", 0.7331, 0.4298, 0.9725], ["N", 0.6002, 0.07, 0.6033], ["O", 0.9461, 0.565, 0.279], ["O", 0.4339, 0.2236, 0.1594], ["Si", 0.4047, 0.709, 0.9687], ["N", 0.7421, 0.9642, 0.8153], ["Si", 0.6572, 0.6785, 0.0116], ["O", 0.5227, 0.0421, 0.8025], ["Si", 0.3838, 0.5693, 0.7727], ["Si", 0.8059, 0.621, 0.655], ["Si", 0.4, 0.9367, 0.0689], ["Si", 0.9845, 0.0247, 0.3057], ["Si", 0.5742, 0.0068, 0.4721], ["O", 0.804, 0.4051, 0.2606], ["Si", 0.9392, 0.2381, 0.4336], ["Si", 0.1232, 0.3378, 0.1015], ["O", 0.7988, 0.9535, 0.0483], ["Si", 0.3229, 0.9643, 0.5067], ["Si", 0.1632, 0.1517, 0.9467], ["O", 0.0706, 0.0136, 0.1999], ["Al", 0.2973, 0.4914, 0.0028], ["O", 0.153, 0.1698, 0.6037], ["O", 0.6483, 0.0986, 0.9716], ["Si", 0.5229, 0.1079, 0.9203], ["O", 0.6305, 0.3144, 0.3357], ["N", 0.1894, 0.1418, 0.8141], ["O", 0.2057, 0.315, 0.2083], ["O", 0.3744, 0.1795, 0.6684], ["Si", 0.7152, 0.8208, 0.7907], ["Si", 0.1195, 0.6196, 0.7913], ["N", 0.4344, 0.0516, 0.4787], ["O", 0.4382, 0.6742, 0.8394], ["O", 0.5228, 0.9078, 0.1215], ["O", 0.0862, 0.7837, 0.5133], ["Si", 0.0379, 0.7475, 0.9992], ["Si", 0.7671, 0.037, 0.9409], ["N", 0.6961, 0.7608, 0.1282], ["O", 0.4574, 0.5452, 0.6624], ["O", 0.0551, 0.2402, 0.0119], ["N", 0.9858, 0.3726, 0.393], ["O", 0.2603, 0.2265, 0.4024], ["O", 0.6697, 0.7569, 0.9009], ["O", 0.589, 0.8728, 0.4522], ["Si", 0.2762, 0.3357, 0.3261], ["Si", 0.4832, 0.3832, 0.9345], ["O", 0.0081, 0.3175, 0.7544], ["O", 0.8512, 0.0281, 0.2777], ["O", 0.781, 0.3264, 0.0685], ["O", 0.7262, 0.1854, 0.2036], ["O", 0.9035, 0.7786, 0.9906], ["N", 0.2974, 0.9236, 0.1744], ["O", 0.1665, 0.4379, 0.0247], ["Si", 0.5509, 0.7793, 0.1587], ["Si", 0.3238, 0.8341, 0.2927], ["O", 0.249, 0.5913, 0.7591], ["N", 0.4166, 0.377, 0.3112], ["Si", 0.49, 0.7839, 0.4199], ["O", 0.869, 0.3876, 0.8984], ["Al", 0.1612, 0.1304, 0.445], ["O", 0.0503, 0.5116, 0.8358], ["O", 0.2103, 0.4412, 0.3844], ["N", 0.4628, 0.7655, 0.2761], ["O", 0.9495, 0.2365, 0.5695], ["O", 0.1892, 0.7931, 0.3118], ["O", 0.1005, 0.7168, 0.8852], ["N", 0.5186, 0.6822, 0.0532], ["O", 0.6787, 0.5882, 0.6198], ["O", 0.8032, 0.7316, 0.7358], ["Si", 0.5539, 0.5686, 0.5662], ["Si", 0.0229, 0.6719, 0.5526], ["Si", 0.0971, 0.4415, 0.4581], ["Si", 0.1608, 0.9513, 0.1203], ["N", 0.469, 0.2421, 0.9273], ["O", 0.253, 0.2295, 0.0199], ["Si", 0.6226, 0.9927, 0.7234], ["Si", 0.961, 0.6636, 0.1947], ["O", 0.7374, 0.5708, 0.0066], ["Si", 0.4672, 0.3576, 0.1759], ["O", 0.5576, 0.4682, 0.4778], ["Si", 0.2547, 0.1131, 0.6972], ["O", 0.2847, 0.9884, 0.6411], ["N", 0.4143, 0.0601, 0.0046], ["O", 0.6481, 0.0603, 0.372], ["Si", 0.1218, 0.8661, 0.4117], ["Si", 0.9469, 0.4344, 0.7946], ["O", 0.0711, 0.5719, 0.4765], ["Si", 0.9353, 0.424, 0.2699], ["O", 0.1653, 0.0326, 0.0119], ["N", 0.4157, 0.4197, 0.0589], ["O", 0.3835, 0.4577, 0.8584], ["O", 0.1176, 0.383, 0.5797], ["O", 0.0574, 0.6627, 0.6818], ["O", 0.8861, 0.6596, 0.5498], ["O", 0.3724, 0.8409, 0.9741], ["Si", 0.0605, 0.2731, 0.6371], ["O", 0.999, 0.9052, 0.3692], ["O", 0.2972, 0.6352, 0.0043], ["O", 0.8622, 0.1332, 0.9364], ["Si", 0.3842, 0.1953, 0.0365], ["N", 0.3609, 0.8426, 0.4387], ["Si", 0.7555, 0.1181, 0.3165], ["Al", 0.8953, 0.2628, 0.9919], ["O", 0.8646, 0.5091, 0.7141], ["O", 0.6159, 0.8553, 0.6994], ["O", 0.6003, 0.3832, 0.1474], ["Si", 0.7056, 0.3212, 0.2113], ["O", 0.5149, 0.6763, 0.4954], ["N", 0.1973, 0.9838, 0.4408], ["N", 0.0242, 0.1399, 0.3788], ["O", 0.1063, 0.8372, 0.0708], ["Si", 0.4724, 0.1523, 0.5766]]}, "structure_after_r2scan": {"lattice_angstrom": [[11.651, 0.133, 0.207], [0.133, 12.031, -0.014], [0.207, -0.014, 12.008]], "sites_fractional": [["O", 0.0393, 0.6405, 0.091], ["O", 0.8998, 0.7869, 0.2029], ["O", 0.0058, 0.3793, 0.1635], ["O", 0.6096, 0.4122, 0.8989], ["Si", 0.8192, 0.8283, 0.0911], ["O", 0.4994, 0.2651, 0.5084], ["Si", 0.5237, 0.3534, 0.4075], ["O", 0.8066, 0.2102, 0.4087], ["Al", 0.7324, 0.4281, 0.9737], ["N", 0.6026, 0.0657, 0.6002], ["O", 0.943, 0.5686, 0.2782], ["O", 0.4368, 0.2236, 0.1571], ["Si", 0.4039, 0.7081, 0.9713], ["N", 0.7452, 0.9606, 0.8119], ["Si", 0.6595, 0.6786, 0.0082], ["O", 0.5229, 0.0428, 0.8007], ["Si", 0.3858, 0.5678, 0.7756], ["Si", 0.8051, 0.6172, 0.6534], ["Si", 0.4023, 0.9354, 0.0682], ["Si", 0.9837, 0.0272, 0.3138], ["Si", 0.576, 0.0042, 0.4703], ["O", 0.801, 0.4114, 0.2565], ["Si", 0.935, 0.2445, 0.4347], ["Si", 0.1274, 0.3332, 0.1003], ["O", 0.7974, 0.9523, 0.045], ["Si", 0.3218, 0.9648, 0.5103], ["Si", 0.1604, 0.148, 0.9509], ["O", 0.0694, 0.008, 0.2062], ["Al", 0.2955, 0.4938, 0.0056], ["O", 0.1525, 0.172, 0.6062], ["O", 0.6491, 0.0989, 0.9659], ["Si", 0.5222, 0.1072, 0.9174], ["O", 0.6311, 0.3137, 0.3316], ["N", 0.1881, 0.1392, 0.819], ["O", 0.2092, 0.313, 0.2069], ["O", 0.3735, 0.1786, 0.6692], ["Si", 0.7148, 0.8199, 0.7904], ["Si", 0.1166, 0.6187, 0.7913], ["N", 0.4339, 0.0505, 0.4811], ["O", 0.4386, 0.6702, 0.8426], ["O", 0.5263, 0.9045, 0.1176], ["O", 0.0863, 0.7865, 0.5196], ["Si", 0.0444, 0.7468, 0.0013], ["Si", 0.7702, 0.0334, 0.9362], ["N", 0.6993, 0.7558, 0.1247], ["O", 0.4588, 0.5468, 0.662], ["O", 0.051, 0.2382, 0.0131], ["N", 0.9785, 0.3788, 0.3947], ["O", 0.2575, 0.2291, 0.4031], ["O", 0.6673, 0.7629, 0.9031], ["O", 0.5936, 0.872, 0.4477], ["Si", 0.2735, 0.3344, 0.324], ["Si", 0.4821, 0.379, 0.9345], ["O", 0.0147, 0.3217, 0.7528], ["O", 0.8505, 0.0312, 0.2833], ["O", 0.7856, 0.3266, 0.0681], ["O", 0.7353, 0.1888, 0.2032], ["O", 0.9073, 0.7768, 0.9911], ["N", 0.2987, 0.9226, 0.1765], ["O", 0.1661, 0.433, 0.0215], ["Si", 0.5524, 0.7774, 0.1571], ["Si", 0.3256, 0.8377, 0.2963], ["O", 0.2492, 0.5872, 0.7602], ["N", 0.4155, 0.374, 0.31], ["Si", 0.4938, 0.7838, 0.419], ["O", 0.8661, 0.3826, 0.894], ["Al", 0.1603, 0.1323, 0.4467], ["O", 0.0434, 0.5153, 0.839], ["O", 0.2056, 0.4429, 0.3762], ["N", 0.4658, 0.7676, 0.2775], ["O", 0.9458, 0.2449, 0.5696], ["O", 0.1902, 0.7977, 0.3183], ["O", 0.1042, 0.7163, 0.8841], ["N", 0.5181, 0.6821, 0.0542], ["O", 0.6799, 0.5823, 0.6136], ["O", 0.7993, 0.723, 0.7376], ["Si", 0.5543, 0.5668, 0.5613], ["Si", 0.0245, 0.674, 0.5547], ["Si", 0.0919, 0.4455, 0.455], ["Si", 0.1612, 0.9488, 0.1224], ["N", 0.4651, 0.2399, 0.9262], ["O", 0.2473, 0.2255, 0.0263], ["Si", 0.6257, 0.9915, 0.7203], ["Si", 0.9598, 0.6677, 0.1967], ["O", 0.7385, 0.5693, 0.9957], ["Si", 0.4667, 0.3564, 0.1743], ["O", 0.5527, 0.4657, 0.4755], ["Si", 0.2523, 0.1134, 0.6994], ["O", 0.2825, 0.9896, 0.6437], ["N", 0.4143, 0.0592, 0.0063], ["O", 0.6436, 0.0651, 0.3698], ["Si", 0.1202, 0.8701, 0.4197], ["Si", 0.946, 0.4354, 0.7938], ["O", 0.0739, 0.5761, 0.4754], ["Si", 0.9339, 0.4288, 0.2704], ["O", 0.1638, 0.0312, 0.0164], ["N", 0.4134, 0.417, 0.0594], ["O", 0.3855, 0.458, 0.8607], ["O", 0.1166, 0.3847, 0.5724], ["O", 0.0563, 0.6599, 0.6823], ["O", 0.8857, 0.6617, 0.5501], ["O", 0.3735, 0.8405, 0.9756], ["Si", 0.0595, 0.2782, 0.6326], ["O", 0.9952, 0.9114, 0.3818], ["O", 0.2943, 0.6361, 0.0092], ["O", 0.8659, 0.1284, 0.9306], ["Si", 0.3833, 0.1938, 0.0394], ["N", 0.3622, 0.8448, 0.4412], ["Si", 0.7541, 0.1251, 0.3185], ["Al", 0.8948, 0.2576, 0.9843], ["O", 0.8651, 0.5058, 0.71], ["O", 0.617, 0.8558, 0.6996], ["O", 0.6015, 0.3837, 0.1454], ["Si", 0.7097, 0.3233, 0.2071], ["O", 0.5198, 0.6758, 0.4916], ["N", 0.1955, 0.986, 0.4464], ["N", 0.0231, 0.1438, 0.3806], ["O", 0.1111, 0.8366, 0.0699], ["Si", 0.473, 0.1515, 0.5744]]}, "run_times": ["r²SCAN and HSE06 on the channel's crystal in our DFT code (4 atoms): 11 s on 16 vCPUs (Intel Xeon).", "melt, quench and vibrations of the glass with PET-MAD, 6 runs (119 atoms): 1,418 to 2,712 s each on 4 vCPUs (AMD EPYC, Intel Xeon).", "r²SCAN relaxation of the glass in our DFT code, 6 runs (119 atoms): 96 to 355 s each on 16 vCPUs (AMD EPYC, Intel Xeon).", "levels of the glass in our DFT code, once with HSE06 and twice with dielectric-dependent PBE0, 6 runs (119 atoms): 161 to 348 s each on 16 vCPUs (AMD EPYC, Intel Xeon).", "melt and quench of the insulator on the channel with PET-MAD, 10 runs (312 atoms): 857 to 2,342 s each on 16 vCPUs (AMD EPYC, Intel Xeon).", "r²SCAN relaxation of the stack in our DFT code, 10 runs (402 atoms): 394 to 1,782 s each on 16 vCPUs (AMD EPYC, Intel Xeon)."]}